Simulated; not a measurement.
{"formula": "IrTe6Br3", "space_group": "R-3c", "property": "point defect", "of": {"defect": "Se on Br's site"}, "method": {"name": "HSE06 supercell at one k-point, with the atoms held where r²SCAN+rVV10 left them after a search in PBEsol, and corrected for its size", "program": "VASP 6.6.1, with our DFT code for the band gap and the permittivities, and pydefect 0.10.1 for the correction", "known_error": "Only two deep acceptors' levels were checked, which were 0.06 and 0.13 eV deeper than measured; it binds localised holes less deeply than our study in r²SCAN, by up to 2 eV in the widest gaps."}, "notes": ["Charges from +1 to −1 were calculated, in a supercell of 60 atoms whose images lie 9.8 Å apart. There, at one mean-value k-point, away from Γ, VASP relaxed eight defect structures with PBEsol, and then, with r²SCAN+rVV10, the best at each charge that the defect held. A relaxation stops, often at its first step in the second functional, once it is predicted to gain under 4 meV more in the first or 8 meV in the second, and that gain is counted. One that runs out of steps may have up to 50 meV left. The size correction (after Kumagai and Oba) uses a static permittivity of 13 to 44 by axis.", "Only the nearest neighbours are listed, so longer bonds may be left out.", "The remaining notes are on the crystal's structure and ground state.", "In our tests on compounds of Rh, Ir, Pd, Pt or Au with oxygen or a halogen, the gap in r²SCAN+rVV10 was typically 30 to 50% narrower than HSE06's, which may itself be too wide.", "With spin–orbit coupling a gap in r²SCAN+rVV10 is usually too narrow, so it needn't be nearer the real one than the gap without."], "caution": "The crystal's structure or ground state is in some doubt; see the notes after the results.", "structure": {"cell": {"a": 14.773, "c": 9.832}, "sites": [["Ir", "6a", 0, 0, 0.25], ["Te", "36f", 0.0746, 0.1715, 0.0951], ["Br", "18e", 0.7296, 0, 0.25]], "relaxed_in": "r²SCAN+rVV10", "starting_structure": "a calculated one from the Materials Project"}, "values": {"host_band_gap_eV": 1.67, "stable_charges": [0, -1], "further_charges_may_be_stable": true, "transition_levels": [{"charges": "0/-1", "above_valence_band_eV": 0.54, "below_conduction_band_eV": 1.13}]}, "ground_state": {"method": "r²SCAN+rVV10", "program": "our DFT code", "energy_above_hull_meV_per_atom": 0, "magnetic_order": "none"}, "notes_on_the_results": {"notes": ["VASP then ran HSE06 on two of the defect's structures and on the perfect cell, with the atoms held. Those are the states that were stable in r²SCAN or might become so, and the hybrid hasn't tested any other charge. The valence-band top is the perfect cell's highest level, moved by r²SCAN's step from its k-point to the true top, and the gap of 1.7 eV is HSE06's by our DFT code. These values leave out spin–orbit coupling, which narrows the ground state's gap by 0.32 eV.", "As the Fermi level rises through the gap, the defect's charge goes from 0 to −1. (0/−1) lies 0.54 eV above the valence-band top and 1.13 eV below the conduction-band bottom. No positive state was found to be stable in the gap (but no starting structure put a second hole into the first one's distortion).", "Counting from the valence-band top, the study from r²SCAN+rVV10's energies, in the same gap, has (0/−1) at 0.55 eV. That study's energy at a charge of 0 isn't plain r²SCAN's, whose self-interaction tends to spread a carrier. The trapped hole's energy is taken from its orbital, as calculated in the same structure without that carrier.", "At a charge of −1, it has 2 Te at 2.68 Å, where Br had 2 Te at 2.93 Å. At a charge of 0, with one unpaired electron and 47% of the atoms' spin on one Te, it has 2 Te at 2.54 to 2.78 Å, where Br had 2 Te at 2.93 Å.", "With self-interaction taken out, the study in r²SCAN traps a hole 0.55 eV from the valence-band top, at a charge of 0. Methods can differ by half an eV or more on such a carrier, even on one structure.", "The remaining notes are on the crystal's structure and ground state.", "The ground state's band edges weren't searched for again with spin–orbit coupling, so its gap with that may be too wide."]}, "run_times": {"this_property": ["Our DFT code, r²SCAN single point, 2 runs (20 atoms): 15 s (3×3×3 k-mesh) and 26 s (4×4×4 k-mesh) on 4 vCPUs (AMD EPYC).", "Our DFT code, r²SCAN single point with band energies, 2 runs (20 atoms, 3×3×3 k-mesh): 13 s (bands at 21 k-points) and 18 s (bands at 37 k-points) on 16 vCPUs (AMD EPYC).", "Our DFT code, r²SCAN single point with band energies (20 atoms, 28 k-points, bands at 4 k-points): 24 s on 4 vCPUs (AMD EPYC).", "Our DFT code, HSE06 single point with band energies (20 atoms, 3×3×3 k-mesh, bands at 2 k-points): 3.2 min on 16 vCPUs (AMD EPYC).", "Our DFT code, r²SCAN DFPT Γ-point phonons, permittivity and Born charges with their ground state (20 atoms, 54 k-points, further k-points of its own for the field's response): 4.2 min on 16 vCPUs (AMD EPYC).", "Our DFT code, r²SCAN DFPT Γ-point phonons with their ground state (20 atoms, 175 k-points): 4.8 min on 16 vCPUs (AMD EPYC).", "pydefect, finite-size charge corrections, 32 runs: 3 to 7 s each on 4 vCPUs, summing to 2.5 min.", "Its runs, timed or not, include those on the perfect crystal, and the semilocal search for the defect's structures."]}}